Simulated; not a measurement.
{"formula": "BaV3(BO3)4", "space_group": "P1", "property": "magnetic ordering temperature, exchange couplings and magnons", "method": {"name": "r²SCAN+U (U = 1 eV on V) fit to collinear orders' energies, with a classical Monte Carlo", "program": "The DFT code and UppASD 6.0.2", "known_error": "On oxides and fluorides with a U it was mostly too low, and came within a quarter of the measured ordering temperature for 7 of 9 in our first test but only 1 of 11 in a second, where it gave 0.1 to 2 times the measured one, and it was far too high for a ferromagnetic iodide."}, "notes": ["The couplings are from the energies of collinear orders, with the relaxed crystal held. 22 runs were made, in cells of up to 80 atoms. The k-meshes have 24 to 48 points.", "The Curie–Weiss temperature is much rougher than an ordering temperature, and can have the wrong sign where couplings compete.", "A coupling's neighbours are the number of such pairs that an atom of its first site has, on average.", "With a U the couplings and magnons may still be too strong. Classical spins order too low, which can hide that in the temperature.", "An element's sites are numbered as they come in the structure.", "The remaining notes are on the crystal's structure and ground state.", "In our tests on oxides, the gap in r²SCAN with a U missed measured ones by 0.5 eV on average, and was about as often too wide as too narrow.", "r²SCAN+U can choose the wrong magnetic order, or give one to a crystal that really has none.", "With a U, an order of the d orbitals can distort a crystal far more than it really does."], "caution": "Some of these results are doubtful; see the notes after them.", "values": {"curie_temperature_K": 57, "mean_field_temperature_K": 120, "curie_weiss_temperature_K": 79, "model_keeps_the_order": true, "magnon_bandwidth_meV": 117, "spin_wave_stiffness_meV_Å2": 43, "exchange_stiffness_pJ_per_m": 0.41, "mean_spins_with_what_they_induce_μB": {"V2": 1.0, "V3": 2.0, "V1": 2.0}, "chief_couplings": [{"pair": "V2–V1", "distance_Å": 3.18, "neighbours": 1, "J_meV": 14.0}, {"pair": "V2–V1", "distance_Å": 4.57, "neighbours": 1, "J_meV": 7.2}, {"pair": "V2–V1", "distance_Å": 5.53, "neighbours": 1, "J_meV": 2.1}, {"pair": "V2–V3", "distance_Å": 3.21, "neighbours": 1, "J_meV": 9.2}, {"pair": "V2–V3", "distance_Å": 4.5, "neighbours": 1, "J_meV": 11.6}, {"pair": "V2–V3", "distance_Å": 4.86, "neighbours": 1, "J_meV": 3.4}, {"pair": "V2–V3", "distance_Å": 4.92, "neighbours": 1, "J_meV": 1.8}, {"pair": "V2–V3", "distance_Å": 5.57, "neighbours": 1, "J_meV": -2.2}, {"pair": "V3–V1", "distance_Å": 3.22, "neighbours": 1, "J_meV": 0.9}, {"pair": "V3–V1", "distance_Å": 4.53, "neighbours": 1, "J_meV": -1.0}, {"pair": "V2–V2", "distance_Å": 6.09, "neighbours": 2, "J_meV": -2.2}]}, "structure": {"cell": {"a": 6.088, "b": 6.166, "c": 6.182, "alpha": 103.59, "beta": 103.27, "gamma": 102.89}, "sites": [["Ba", "1a", 0, 0, 0], ["V", "1a", 0.4389, 0.9916, 0.5547], ["V", "1a", 0.5517, 0.4365, 0.9904], ["V", "1a", 0.993, 0.5435, 0.441], ["B", "1a", 0.0569, 0.4976, 0.9378], ["B", "1a", 0.4976, 0.9328, 0.0586], ["B", "1a", 0.502, 0.4975, 0.5034], ["B", "1a", 0.9381, 0.0529, 0.4995], ["O", "1a", 0.0242, 0.6023, 0.7735], ["O", "1a", 0.0844, 0.9072, 0.4943], ["O", "1a", 0.245, 0.4036, 0.981], ["O", "1a", 0.3507, 0.631, 0.4954], ["O", "1a", 0.3988, 0.9736, 0.2324], ["O", "1a", 0.4966, 0.0788, 0.9132], ["O", "1a", 0.5077, 0.3578, 0.6549], ["O", "1a", 0.6003, 0.7582, 0.0157], ["O", "1a", 0.6462, 0.4931, 0.3574], ["O", "1a", 0.7666, 0.0142, 0.6031], ["O", "1a", 0.9029, 0.4786, 0.0734], ["O", "1a", 0.9744, 0.2255, 0.3981]], "relaxed_in": "r²SCAN+U (U = 1 eV on V)", "starting_structure": "a calculated one from the Alexandria database"}, "ground_state": {"method": "r²SCAN+U", "program": "dft", "energy_above_hull_meV_per_atom": 73, "magnetic_order": "ferromagnetic"}, "notes_on_the_results": {"notes": ["They are fitted to E = −Σ J e·e over pairs of unit vectors, so a positive J favours parallel spins. There are 16 couplings, out to 6.1 Å, which take in those of longer bonds. Of the couplings, 5 are too small to tell from none, and taken as none. The fit has no separate term for 2 bonds within that reach, the shortest at 6.09 Å, so their couplings are either missing or taken in by others. The fit misses the energies by 0.66 meV per spin, where those energies span 32 meV per spin. With only 7 of the couplings it misses by 1.5, so the others may be standing in for something else, and the results are rough.", "All of one atom's couplings add up to: V2 +42.5, V3 +23.7, V1 +23.3 meV.", "In the model this order is stable against every small turn, so no spiral, canting or other order lies lower.", "The magnons are from linear spin-wave theory without anisotropy. Their stiffness is the geometric mean of three principal values that run from 6.3 to 150 meV Å².", "With the same couplings, quantum spins that all had one S would have mean-field and Curie–Weiss temperatures (S + 1)/S times as large as these classical ones. But the model's moments differ in size, and if the real spins do too, no such factor holds.", "The remaining notes are on the crystal's structure and ground state.", "The crystal's relaxation began in space group R32 with 20 atoms in the primitive cell, and didn't keep that symmetry."]}, "run_times": {"this_property": ["r²SCAN+U single point, 22 runs (spin-polarised): from 42 s (40 atoms, 48 k-points) to 2.2 min (80 atoms, 36 k-points) on 16 vCPUs (AMD EPYC), summing to 32 min.", "UppASD, classical Heisenberg Monte Carlo temperature scan with the model's ground state and spin waves (6 spins and 22 couplings per cell, supercells of some thousands of spins): 14 s on 16 vCPUs (Intel Xeon).", "Together these used 8.6 vCPU-hours."]}}